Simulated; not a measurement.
{"formula": "Ca2RuH6", "space_group": "Fm-3m", "property": "electric field gradients and quadrupole couplings", "method": {"name": "r²SCAN", "program": "dft", "known_error": "In our tests on 74 crystals, 83 quadrupole couplings of various elements lay typically 10% from the measured ones, and within 25% four times in five, though small ones can be far off."}, "notes": ["The gradients are for atoms at rest. Vzz is the tensor's principal value of largest size. A coupling is the size of eQVzz/h, for the isotope's tabulated quadrupole moment Q (Stone, IAEA, INDC(NDS)-0833, 2021).", "Our tests had no ²H.", "The remaining notes are on the crystal's structure and ground state.", "The gap in r²SCAN is typically 20 to 30% too narrow, by our tests."], "structure": {"cell": {"a": 7.186}, "sites": [["Ca", "8c", 0.25, 0.25, 0.25], ["Ru", "4a", 0, 0, 0], ["H", "24e", 0.237, 0, 0]], "relaxed_in": "r²SCAN", "starting_structure": "a calculated one from the Materials Project"}, "values": {"sites": {"Ca": {"Vzz_1e21_V_per_m2": 0.0}, "Ru": {"Vzz_1e21_V_per_m2": 0.0}, "H": {"Vzz_1e21_V_per_m2": 0.87, "asymmetry": 0.0, "Vzz_axis": "along ⟨100⟩ (towards a neighbouring Ru)", "isotope": "2H", "quadrupole_coupling_size_MHz": 0.06, "highest_NQR_line_MHz": 0.045}}}, "ground_state": {"method": "r²SCAN", "program": "dft", "energy_above_hull_meV_per_atom": 0, "magnetic_order": "none"}, "notes_on_the_results": {"notes": ["Among the atoms of H, Vzz lies along 3 different directions."]}, "run_times": {"this_property": ["r²SCAN single point with electric field gradients (9 atoms, 432 k-points): 3 s on 4 vCPUs (AMD EPYC)."]}}